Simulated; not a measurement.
{"film": "amorphous In–Ga–Zn oxide (In:Ga:Zn = 1:4:1)", "defect": "one H in an oxygen vacancy", "method": "Plane-wave PAW DFT in VASP 6.6.1, with the potentials In_d, Ga_d_GW, Zn, O and H, at 450 eV, in a periodic amorphous cell of about 72 metal atoms, made self-consistent at the one k-point (¼, ¼, ¼). Each run begins with a rough one in PBEsol, which in a charged cell gives a BRMIX warning, as it starts from neutral atoms. Every run is a single point at a structure that r²SCAN relaxed in our DFT code, in a cell that a learned potential had quenched. A defect's structure is a minimum from a search about one site. It needn't be the lowest there, nor its charge the stable one. The cell has one defect for about 100 O, and a uniform background cancels any charge. Its O are matched to the perfect film's by the least movement, which also names any vacant site, and a distance from the defect is from the nearest of that site and its H. r²SCAN and LAK are meta-GGAs, and HSE06 is a screened hybrid. A hyperfine coupling, as ESR or ENDOR sees it, is between the cell's one unpaired electron and a nucleus, with the atoms at rest, scalar relativity and no spin–orbit coupling. It has an isotropic (Fermi contact) part and a dipolar one, and its principal values include both. The core's polarisation is included for O, and left out for the metals. The nuclear g-factors are 5.586 for ¹H, −0.758 for ¹⁷O, 1.231 for ¹¹⁵In, 1.344 for ⁶⁹Ga and 0.350 for ⁶⁷Zn, from PySCF's table. An atom's spin is that within its own sphere, so the atoms' spins add up to less than one, and H's small sphere holds only about 37% of a neutral H atom's. The spread is the share of the atoms over which the spin lies, by the participation ratio of their spins' sizes. The pattern's standard deviation is that in field of all the ESR lines together, resolved splittings included, from the couplings of all the cell's In, Ga and H, taken as those isotopes, over all directions, at a g of 2 and in a much greater field. It isn't one line's width, and where one nucleus gives most of it, ESR may see separate lines. In, Ga and Zn count as bonded to O within 2.65, 2.35 and 2.5 Å, and to H within 2.45, 2.2 and 2.25, and H to O within 1.3.", "film's_making": "The film is modelled by 8 cubic, periodic and stoichiometric cells of 174 atoms, with no surface and no hydrogen of their own. A learned potential cooled each from a melt, at 10 K/ps from 1,900 to 700 K, at no pressure. r²SCAN relaxed the cells to zero pressure, though a cube keeps a shear stress of about 1 GPa, and aged them: it put a vacancy (neutral, and +2) or a proton at each O, or a hydride beside each metal atom, relaxed, undid that and relaxed again, and kept any form that was over 0.04 eV lower with no O–O or metal–metal bond. A wider search can still find lower ones. A sputtered or ALD film isn't made so, and its structure may differ.", "known_errors": "Such a form is almost never the stable one, and many sites have none. Of about 2,100, 99% lay over the mean of the two neighbouring charges in HSE06, and a neutral H atom by 1.7 to 3.2 eV. In eight small radicals in r²SCAN, each element's largest principal values were on average within 3% of those of PySCF with all electrons. In another, whose spin lies in a p orbital of O, r²SCAN's isotropic part there was 50% too large, and HSE06's 4%. At a Zn with spin in its d shell, the core's term that is left out can exceed the isotropic coupling. In six defects' cells in r²SCAN, four k-points moved the largest isotropic coupling by at most 3%, though in three the gap closed, so a larger cell, which wasn't tried, might not hold the electron so. LAK's and HSE06's values are at r²SCAN's structure, and would differ at their own. No second code has repeated a film.", "lab_check": "Against the largest principal values at ten nuclei, of interstitial Zn in ZnSe, H in CaF₂, muonium in MgO and the radicals ZnH, GaO and InO, HSE06's median miss was 5%, with eight within 30%, which passes our bars of 15% and three quarters. r²SCAN's was 5%, and LAK's 6%. But the only Ga and In among them, in GaO and InO, were 46 and 68% too small in HSE06, 30 and 44% in r²SCAN, and 10 and 12% in LAK. We found no measured coupling of a vacancy, or in a film.", "series": "Hyperfine couplings: single H atoms in oxygen vacancies in amorphous In–Ga–Zn oxide (In:Ga:Zn = 1:4:1)", "cell": {"name": "cell 8, site 73", "atoms_with_no_defect": "In12 Ga48 Zn12 O102", "side_Å": 12.8, "film's_density_g/cm³": 5.53}, "charge": "0", "hydrogen_is": "H on metal", "metals_about_the_vacant_site_in_the_perfect_film": "InGa2", "atoms_within_4_Å_of_the_defect_or_described_below,_by_their_numbers_in_this_cell,_xyz_in_Å": "the vacant site: 0.18 -2.00 -1.11; H 173: 0.00 0.00 0.00; Ga 32: 1.37 -0.75 -0.03; Ga 43: -1.42 -2.27 -0.55; In 8: 1.53 -2.38 -2.76; O 114: 2.46 -2.28 -0.72; O 128: -2.07 -1.10 0.80; O 97: -1.72 1.28 -1.25; O 79: 1.71 -0.07 -1.94; O 163: -0.40 -2.86 -3.55; O 115: 1.10 -1.88 1.52; In 4: 0.13 1.30 -2.36; O 138: -2.44 -1.48 -1.91; Ga 15: -2.77 0.40 -0.01; O 131: 2.84 0.30 0.34; O 100: -1.94 -4.04 -0.98; In 3: -0.94 -1.23 2.61; Zn 65: 1.89 -3.82 0.76; Ga 35: -1.67 -1.55 -3.64; O 142: -0.63 0.78 3.07; O 93: 1.48 2.36 1.73; O 137: 0.76 2.97 -1.29; O 151: 0.32 -4.93 0.61; O 80: 2.31 -4.32 -2.68; O 167: -0.78 0.02 -3.83; Ga 50: -0.69 -5.45 -0.78; Ga 41: 0.83 3.50 0.44; O 140: -3.13 1.69 1.24; Ga 56: 3.40 0.77 -1.49; Ga 23: 3.18 1.50 1.65; Ga 31: 2.08 -1.39 3.02; Ga 29: 0.87 1.76 3.40; Zn 70: -1.25 -4.64 -3.69; O 78: -1.51 -3.26 2.24; O 139: 2.61 -1.38 -4.17; O 156: -0.09 -5.72 -2.51; Ga 52: -3.77 -4.10 -1.38", "electrons": "one more than O²⁻, OH⁻, H⁻ and H₂ need", "energy_over_the_mean_of_the_two_neighbouring_charges'_forms_in_HSE06_in_dft,_which_is_positive_if_this_form_is_never_the_stable_one_eV": 1.26, "spin's_spread": {"r²SCAN": 0.026, "LAK": 0.026, "HSE06": 0.024}, "atom_with_the_most_spin_in_its_sphere": {"r²SCAN": "Ga 43", "LAK": "Ga 43", "HSE06": "Ga 43"}, "nuclei,_which_are_any_H_and_the_atoms_with_the_most_spin_or_contact_density": [{"nucleus": "¹H of atom 173", "neighbours_(and_how_many_O_each_metal_has)": "Ga at 1.57 Å (4 O); nearest O at 2.48 and 2.48 Å", "spin_in_s,_p_and_d": {"r²SCAN": "0.033 0.000 0.000", "LAK": "0.032 0.000 0.000", "HSE06": "0.030 0.000 0.000"}, "isotropic_coupling_MHz": {"r²SCAN": 131, "LAK": 126, "HSE06": 114}, "principal_values_MHz": {"r²SCAN": [128, 129, 135], "LAK": [123, 124, 131], "HSE06": [111, 112, 119]}}, {"nucleus": "⁶⁹Ga of atom 43", "neighbours": "O at 1.87, 1.90 and 1.90 Å; nearest metal Ga at 3.03 Å", "from_the_defect_Å": 1.72, "in_the_perfect_film": "O at 1.81, 1.86, 1.87 and 1.88 Å; nearest metal Ga at 3.01 Å", "moved_from_there_Å": 0.11, "spin_in_s,_p_and_d": {"r²SCAN": "0.154 0.121 0.005", "LAK": "0.157 0.121 0.004", "HSE06": "0.156 0.121 0.008"}, "isotropic_coupling_MHz": {"r²SCAN": 3015, "LAK": 3128, "HSE06": 3019}, "principal_values_MHz": {"r²SCAN": [2940, 2942, 3163], "LAK": [3048, 3049, 3286], "HSE06": [2944, 2945, 3169]}}, {"nucleus": "¹⁷O of atom 100", "neighbours_(and_how_many_O_each_metal_has)": "Ga at 1.87 Å (5 O), Ga at 1.90 Å (4 O), Ga at 1.90 Å (3 O)", "from_the_defect_Å": 2.95, "in_the_perfect_film": "Ga at 1.87 Å (5 O), Ga at 1.88 Å (4 O), Ga at 1.89 Å (4 O)", "moved_from_there_Å": 0.04, "spin_in_s,_p_and_d": {"r²SCAN": "0.007 0.042 0.000", "LAK": "0.007 0.046 0.000", "HSE06": "0.008 0.041 0.000"}, "isotropic_coupling_MHz": {"r²SCAN": -68.0, "LAK": -68.2, "HSE06": -68.5}, "principal_values_MHz": {"r²SCAN": [-59.1, -59.5, -85.5], "LAK": [-59.3, -59.4, -85.8], "HSE06": [-59.5, -60.0, -86.0]}}, {"nucleus": "¹⁷O of atom 128", "neighbours_(and_how_many_O_each_metal_has)": "Ga at 1.85 Å (4 O), Ga at 1.90 Å (3 O), In at 2.14 Å (6 O)", "from_the_defect_Å": 2.48, "in_the_perfect_film": "Ga at 1.84 Å (4 O), Ga at 1.87 Å (4 O), In at 2.14 Å (6 O)", "moved_from_there_Å": 0.18, "spin_in_s,_p_and_d": {"r²SCAN": "0.003 0.038 0.000", "LAK": "0.004 0.041 0.000", "HSE06": "0.004 0.039 0.000"}, "isotropic_coupling_MHz": {"r²SCAN": -30.9, "LAK": -33.1, "HSE06": -30.1}, "principal_values_MHz": {"r²SCAN": [-22.9, -23.0, -46.7], "LAK": [-25.2, -25.3, -48.9], "HSE06": [-22.0, -22.1, -46.4]}}, {"nucleus": "¹¹⁵In of atom 8", "neighbours": "O at 2.03, 2.09, 2.14, 2.24 and 2.46 Å; nearest metal Ga at 3.19 Å", "from_the_defect_Å": 2.17, "in_the_perfect_film": "O at 2.04, 2.09, 2.12 and 2.14 Å; nearest metal Ga at 3.08 Å", "moved_from_there_Å": 0.26, "spin_in_s,_p_and_d": {"r²SCAN": "0.007 0.005 0.003", "LAK": "0.005 0.003 0.003", "HSE06": "0.008 0.005 0.003"}, "isotropic_coupling_MHz": {"r²SCAN": 215, "LAK": 152, "HSE06": 210}, "principal_values_MHz": {"r²SCAN": [207, 208, 230], "LAK": [144, 145, 166], "HSE06": [201, 202, 227]}}, {"nucleus": "⁶⁹Ga of atom 32", "neighbours": "O at 1.84, 1.94, 2.00 and 2.06 Å; H at 1.57 Å; nearest metal Ga at 2.92 Å", "from_the_defect_Å": 1.57, "in_the_perfect_film": "O at 1.85, 1.89, 1.90, 1.91 and 1.97 Å; nearest metal Ga at 2.88 Å", "moved_from_there_Å": 0.3, "spin_in_s,_p_and_d": {"r²SCAN": "-0.005 0.005 0.011", "LAK": "-0.006 0.003 0.011", "HSE06": "-0.004 0.007 0.010"}, "isotropic_coupling_MHz": {"r²SCAN": -94, "LAK": -120, "HSE06": -89}, "principal_values_MHz": {"r²SCAN": [-77, -102, -105], "LAK": [-102, -128, -129], "HSE06": [-73, -96, -99]}}, {"nucleus": "⁶⁹Ga of atom 52", "neighbours": "O at 1.87, 1.87, 1.89, 2.00 and 2.26 Å; nearest metal Ga at 3.09 Å", "from_the_defect_Å": 4.48, "in_the_perfect_film": "O at 1.87, 1.87, 1.90, 2.04 and 2.20 Å; nearest metal Ga at 3.01 Å", "moved_from_there_Å": 0.05, "spin_in_s,_p_and_d": {"r²SCAN": "0.005 0.003 0.001", "LAK": "0.004 0.002 0.001", "HSE06": "0.004 0.003 0.001"}, "isotropic_coupling_MHz": {"r²SCAN": 94.6, "LAK": 85.1, "HSE06": 83.0}, "principal_values_MHz": {"r²SCAN": [92.2, 92.8, 98.8], "LAK": [82.5, 83.0, 89.7], "HSE06": [80.7, 81.2, 87.2]}}], "ESR_pattern's_standard_deviation_mT": {"whole": {"r²SCAN": 122.8, "LAK": 126.2, "HSE06": 122.8}, "without_the_nucleus_that_adds_most": {"r²SCAN": 23.5, "LAK": 17.5, "HSE06": 22.7}}, "run_times": ["r²SCAN single point with spin, and hyperfine couplings, in VASP (174 atoms): 1,619 s on 16 vCPUs (AMD EPYC).", "LAK single point with spin, and hyperfine couplings, in VASP (174 atoms): 2,007 s on 16 vCPUs (Intel Xeon).", "HSE06 single point with spin, and hyperfine couplings, in VASP (174 atoms): 4,173 s on 32 vCPUs (AMD EPYC)."]}